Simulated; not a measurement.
{"material": "TiRu on 6H-SiC(000-1)", "family": "contacts to silicon carbide", "design": {"semiconductor": "6H-SiC", "face": "(000-1)", "contact": "TiRu"}, "name": "TiRu on 6H-SiC(000-1)", "semiconductor": "6H-SiC", "semiconductor_face": "(000-1)", "contact": "TiRu", "contact_structure": "relaxed from COD 1537946", "contact_space_group": "Pm-3m", "spin": "none, so any magnetic order is left out", "terminating_element": null, "segregated_element": null, "method": "Periodic cells of alternating semiconductor and contact, each with two interfaces and its own orientation of the contact, which takes the strain. The learned potential PET-MAD chose each cell's endings and arrangement. Our DFT code then relaxed all but the semiconductor's middle in r²SCAN (PAW, 480 eV). A barrier joins r²SCAN's Fermi level to the bulk's HSE06 band edges through the electrostatic potential in that middle, with spin–orbit coupling in the valence edge. It is the named face's, and the interface energy is the mean of that face's and the opposite one's. The interface energy is against the bulk semiconductor and the strained contact, whose strain energy is the learned potential's, at the chemical potentials given, which are in the middle of any range that is left free, and against the pure element for any added atoms. That with no reservoir has each cell at the potentials that favour it least, of those that the two crystals allow. A relaxation has settled once its forces are under 0.12 eV/Å and the next step promises under 0.03 eV, or once they are under 0.35 eV/Å and two steps have gained under 0.03 eV.", "check_against_measurements": {"summary": "This method failed its comparison with measurements on such contacts. Against 8 published barriers of cleanly laid or reacted contacts on bare 6H-SiC, it was 0.39 eV off (root mean square), and 0.18 eV too high on average. Seven more, on oxygen-covered 3C-SiC, were 0.71 eV too low. Over all 15, the difference between two contacts was 0.51 eV off, which is worse than the 0.41 eV of predicting none, and had the right sign in only 12 of 23 pairs that differ by 0.2 eV or more. Most compounds, and interface energies, are unchecked. The calculated gaps are 0.11 to 0.14 eV under the measured ones in Hara's thesis (Kyoto University). So these values are this method's, and aren't known to be a real contact's.", "properties": {}}, "notes": ["with one cell, the barrier is that of the arrangement found, and another search could give a different one", "on this polar face the barrier is rough, as the potential's slope in the semiconductor's middle is followed in a straight line to the face", "every interface is clean and at 0 K; the search lets the outer 3 to 4 Å of each crystal mix, which for a reactive metal can take up most or all of the contact, as that may be only 11 Å thick", "the search is short and can miss the lowest arrangement, and the barriers have no image lowering or band bending", "the k-mesh is shifted to leave out the zone's centre, so states at a band's very edge aren't sampled; a negative barrier means that the Fermi level lies in the band, and its size is rough", "VASP supplied the band edges' small steps from the k-mesh to the true extrema, and the spin–orbit shift", "the search could add or remove outer atoms, so the element that meets the contact needn't be the one that usually ends this face"], "electron_barrier_eV": 1.24, "hole_barrier_eV": 1.67, "hse06_band_gap_eV": 2.91, "interface_energy_J_per_m2": 2.31, "interface_energy_with_no_reservoir_J_per_m2": 2.61, "values_are": "means over the cells", "cells_without_a_result": 0, "barrier_standard_error_eV": 0.27, "barrier_standard_error_is": "from the 0.27 eV by which such a contact's cells usually scatter", "chemical_potentials_against_the_elements_eV": {"Si": -0.36, "C": -0.36, "Ti": -0.85, "Ru": -0.85}, "cells": [{"contact_face": "(111)", "contact_strains_percent": [6.4, 6.4], "area_angstrom2": 73.8, "formula": "C72Ru28Si80Ti28", "electron_barrier_eV": 1.24, "hole_barrier_eV": 1.67, "interface_energy_J_per_m2": 2.31, "rough_electron_barrier_at_the_opposite_face_eV": 1.02, "k_mesh": [4, 4, 1], "largest_force_eV_per_angstrom": 0.06, "relaxation_settled": true, "thickest_mixed_layer_angstrom": 0.0, "contact_atoms": 56, "contact_atoms_over_3.6_angstrom_from_the_semiconductors": 32, "structure_from_the_learned_potential": {"lattice_angstrom": [[9.23, 0.0, 0.0], [4.615, 7.993, 0.0], [-2.613, -1.49, 33.883]], "species": ["Ru", "Ru", "Ru", "Ru", "Ti", "Ti", "Ti", "Ti", "Ru", "Ru", "Ru", "Ru", "Ti", "Ti", "Ti", "Ti", "Si", "Si", "Si", "Si", "Si", "Si", "Si", "Si", "C", "C", "C", "C", "C", "C", "C", "C", "C", "Si", "Si", "Si", "Si", "Si", "Si", "Si", "Si", "Si", "C", "C", "C", "C", "C", "C", "C", "C", "C", "Si", "Si", "Si", "Si", "Si", "Si", "Si", "Si", "Si", "C", "C", "C", "C", "C", "C", "C", "C", "C", "Si", "Si", "Si", "Si", "Si", "Si", "Si", "Si", "Si", "C", "C", "C", "C", "C", "C", "C", "C", "C", "Si", "Si", "Si", "Si", "Si", "Si", "Si", "Si", "Si", "C", "C", "C", "C", "C", "C", "C", "C", "C", "Si", "Si", "Si", "Si", "Si", "Si", "Si", "Si", "Si", "C", "C", "C", "C", "C", "C", "C", "C", "C", "Si", "Si", "Si", "Si", "Si", "Si", "Si", "Si", "Si", "C", "C", "C", "C", "C", "C", "C", "C", "C", "Si", "Si", "Si", "Si", "Si", "Si", "Si", "Si", "Si", "C", "C", "C", "C", "C", "C", "C", "C", "C", "Si", "Si", "Si", "Si", "Si", "Si", "Si", "Si", "Si", "Ru", "Ru", "Ru", "Ru", "Ti", "Ti", "Ti", "Ti", "Ru", "Ru", "Ru", "Ru", "Ti", "Ti", "Ti", "Ti", "Ru", "Ru", "Ru", "Ru", "Ti", "Ti", "Ti", "Ti", "Ru", "Ru", "Ru", "Ru", "Ti", "Ti", "Ti", "Ti", "Ru", "Ru", "Ru", "Ru", "Ti", "Ti", "Ti", "Ti"], "cartesian_positions_angstrom": [[2.292, 3.1, -14.465], [6.937, 3.097, -14.461], [4.612, 7.124, -14.46], [9.232, 7.108, -14.214], [11.424, 5.844, -13.484], [4.617, 1.648, -13.482], [7.039, 5.844, -13.482], [9.233, 1.78, -13.387], [4.619, 4.444, -12.959], [9.231, 4.372, -12.613], [2.249, 0.484, -12.613], [6.983, 0.484, -12.609], [4.616, 6.807, -12.146], [6.665, 3.262, -12.147], [2.574, 3.266, -12.15], [9.234, 7.108, -10.995], [4.616, 4.444, -10.56], [10.591, 4.545, -10.381], [3.077, 1.576, -10.377], [12.13, 7.212, -10.38], [6.33, 7.212, -10.377], [6.155, 1.574, -10.375], [7.869, 4.546, -10.376], [9.229, 1.778, -10.35], [4.615, 6.274, -9.929], [3.032, 3.53, -9.931], [6.199, 3.529, -9.929], [10.713, 6.253, -9.73], [4.615, 0.826, -9.728], [7.747, 6.254, -9.728], [1.513, 0.908, -9.626], [9.23, 3.526, -9.628], [7.717, 0.905, -9.625], [4.615, 6.237, -7.955], [3.062, 3.546, -7.957], [6.168, 3.546, -7.955], [10.743, 6.234, -7.876], [4.616, 0.86, -7.874], [7.718, 6.234, -7.874], [9.23, 3.547, -7.784], [7.698, 0.893, -7.782], [1.533, 0.894, -7.783], [3.083, 5.328, -7.32], [4.615, 2.673, -7.32], [6.148, 5.327, -7.32], [9.23, 5.334, -7.221], [7.695, 7.994, -7.22], [10.766, 7.993, -7.22], [1.555, 2.676, -7.218], [4.616, 7.976, -7.217], [7.676, 2.676, -7.218], [0.001, -0.012, -5.332], [1.55, 2.672, -5.333], [3.084, 5.327, -5.385], [3.082, -0.001, -5.337], [4.616, 2.673, -5.385], [6.148, 5.327, -5.385], [6.15, -0.001, -5.338], [7.682, 2.672, -5.333], [9.231, 5.334, -5.338], [7.692, 0.888, -4.713], [9.231, 3.554, -4.713], [10.777, 6.213, -4.722], [1.54, 0.889, -4.713], [3.087, 3.559, -4.728], [4.616, 6.207, -4.728], [4.616, 0.898, -4.722], [6.145, 3.559, -4.728], [7.684, 6.213, -4.722], [7.692, 0.888, -2.831], [9.23, 3.553, -2.831], [10.768, 6.217, -2.831], [1.538, 0.888, -2.831], [3.077, 3.553, -2.831], [4.615, 6.217, -2.831], [4.615, 0.888, -2.831], [6.153, 3.553, -2.831], [7.692, 6.217, -2.831], [6.153, 1.776, -2.204], [7.692, 4.441, -2.204], [9.23, 7.105, -2.204], [9.23, 1.776, -2.204], [10.768, 4.441, -2.204], [12.307, 7.105, -2.204], [3.077, 1.776, -2.204], [4.615, 4.441, -2.204], [6.153, 7.105, -2.204], [6.153, 1.776, -0.317], [7.692, 4.441, -0.317], [9.23, 7.105, -0.317], [9.23, 1.776, -0.317], [10.768, 4.441, -0.317], [12.307, 7.105, -0.317], [3.077, 1.776, -0.317], [4.615, 4.441, -0.317], [6.153, 7.105, -0.317], [0.0, 0.0, 0.307], [1.538, 2.664, 0.307], [3.077, 5.329, 0.307], [3.077, 0.0, 0.307], [4.615, 2.664, 0.307], [6.153, 5.329, 0.307], [6.153, 0.0, 0.307], [7.692, 2.664, 0.307], [9.23, 5.329, 0.307], [0.0, 0.0, 2.2], [1.538, 2.664, 2.2], [3.077, 5.329, 2.2], [3.077, 0.0, 2.2], [4.615, 2.664, 2.2], [6.153, 5.329, 2.2], [6.153, 0.0, 2.2], [7.692, 2.664, 2.2], [9.23, 5.329, 2.2], [6.153, 1.776, 2.831], [7.692, 4.441, 2.831], [9.23, 7.105, 2.831], [9.23, 1.776, 2.831], [10.768, 4.441, 2.831], [12.307, 7.105, 2.831], [3.077, 1.776, 2.831], [4.615, 4.441, 2.831], [6.153, 7.105, 2.831], [6.155, 1.769, 4.73], [7.678, 4.447, 4.712], [9.229, 7.103, 4.749], [9.228, 1.773, 4.704], [10.772, 4.459, 4.712], [12.303, 7.108, 4.729], [3.097, 1.768, 4.713], [4.61, 4.436, 4.708], [6.155, 7.087, 4.712], [7.69, 0.885, 5.372], [9.227, 3.567, 5.282], [10.77, 6.235, 5.398], [1.552, 0.875, 5.282], [3.072, 3.548, 5.326], [4.612, 6.204, 5.343], [4.634, 0.879, 5.402], [6.141, 3.554, 5.345], [7.682, 6.208, 5.396], [1.565, 0.864, 7.129], [9.226, 3.583, 7.13], [3.053, 3.538, 7.2], [4.6, 6.196, 7.229], [6.127, 3.547, 7.231], [7.708, 0.894, 7.281], [7.682, 6.204, 7.324], [10.774, 6.25, 7.328], [4.651, 0.874, 7.335], [10.723, 2.634, 7.712], [7.706, 2.701, 7.773], [4.659, 7.986, 7.773], [12.285, 5.302, 7.858], [4.579, 2.658, 7.865], [3.085, 0.018, 7.878], [9.257, 5.318, 7.883], [6.112, 5.304, 7.932], [6.217, 0.031, 8.074], [10.298, 2.392, 9.498], [8.001, 3.008, 9.582], [0.461, 0.106, 9.582], [3.204, 5.054, 9.729], [4.426, 2.937, 9.734], [2.838, 0.068, 9.788], [5.631, 5.041, 9.79], [9.202, 5.067, 9.806], [6.322, 0.051, 10.152], [2.332, 3.167, 11.129], [4.145, 6.77, 11.152], [6.384, 2.922, 11.158], [8.978, 6.965, 11.21], [8.852, 1.58, 11.735], [4.298, 1.563, 11.905], [11.177, 5.632, 11.912], [6.68, 5.653, 11.979], [1.953, 0.298, 12.706], [8.91, 4.239, 12.71], [6.623, 0.294, 12.703], [4.358, 4.317, 12.85], [1.985, 2.942, 13.547], [6.615, 2.945, 13.591], [4.302, 6.952, 13.594], [8.934, 6.953, 13.628], [8.91, 1.611, 14.386], [11.206, 5.629, 14.442], [4.307, 1.591, 14.436], [6.653, 5.637, 14.453], [4.312, 4.287, 15.226], [1.993, 0.287, 15.222], [8.92, 4.277, 15.224], [6.621, 0.291, 15.274], [6.622, 2.953, 16.143], [8.921, 6.947, 16.163], [1.993, 2.946, 16.092], [4.314, 6.952, 16.143], [11.229, 5.649, 16.946], [8.897, 1.604, 16.93], [6.62, 5.619, 17.009], [4.336, 1.602, 16.945], [4.341, 4.302, 17.874], [2.001, 0.253, 17.861], [8.895, 4.3, 17.862], [6.619, 0.288, 17.854], [8.921, 6.948, 18.717], [6.618, 2.957, 18.714], [4.314, 6.949, 18.713], [2.0, 2.952, 18.512]]}, "structure_relaxed_in_r2scan": {"lattice_angstrom": [[9.23, 0.0, 0.0], [4.615, 7.993, 0.0], [-2.576, -1.474, 33.887]], "species": ["Ru", "Ru", "Ru", "Ru", "Ti", "Ti", "Ti", "Ti", "Ru", "Ru", "Ru", "Ru", "Ti", "Ti", "Ti", "Ti", "Si", "Si", "Si", "Si", "Si", "Si", "Si", "Si", "C", "C", "C", "C", "C", "C", "C", "C", "C", "Si", "Si", "Si", "Si", "Si", "Si", "Si", "Si", "Si", "C", "C", "C", "C", "C", "C", "C", "C", "C", "Si", "Si", "Si", "Si", "Si", "Si", "Si", "Si", "Si", "C", "C", "C", "C", "C", "C", "C", "C", "C", "Si", "Si", "Si", "Si", "Si", "Si", "Si", "Si", "Si", "C", "C", "C", "C", "C", "C", "C", "C", "C", "Si", "Si", "Si", "Si", "Si", "Si", "Si", "Si", "Si", "C", "C", "C", "C", "C", "C", "C", "C", "C", "Si", "Si", "Si", "Si", "Si", "Si", "Si", "Si", "Si", "C", "C", "C", "C", "C", "C", "C", "C", "C", "Si", "Si", "Si", "Si", "Si", "Si", "Si", "Si", "Si", "C", "C", "C", "C", "C", "C", "C", "C", "C", "Si", "Si", "Si", "Si", "Si", "Si", "Si", "Si", "Si", "C", "C", "C", "C", "C", "C", "C", "C", "C", "Si", "Si", "Si", "Si", "Si", "Si", "Si", "Si", "Si", "Ru", "Ru", "Ru", "Ru", "Ti", "Ti", "Ti", "Ti", "Ru", "Ru", "Ru", "Ru", "Ti", "Ti", "Ti", "Ti", "Ru", "Ru", "Ru", "Ru", "Ti", "Ti", "Ti", "Ti", "Ru", "Ru", "Ru", "Ru", "Ti", "Ti", "Ti", "Ti", "Ru", "Ru", "Ru", "Ru", "Ti", "Ti", "Ti", "Ti"], "cartesian_positions_angstrom": [[2.302, 3.107, -14.49], [6.924, 3.113, -14.487], [4.618, 7.107, -14.486], [9.231, 7.108, -14.237], [11.43, 5.836, -13.563], [4.614, 1.654, -13.563], [7.029, 5.836, -13.569], [9.239, 1.783, -13.389], [4.615, 4.443, -12.992], [9.224, 4.332, -12.604], [2.208, 0.496, -12.603], [7.016, 0.5, -12.6], [4.616, 6.833, -12.17], [6.686, 3.247, -12.17], [2.557, 3.254, -12.172], [9.23, 7.106, -10.947], [4.618, 4.444, -10.596], [10.591, 4.528, -10.382], [3.062, 1.581, -10.382], [12.145, 7.216, -10.38], [6.317, 7.218, -10.381], [6.167, 1.582, -10.38], [7.87, 4.528, -10.382], [9.23, 1.777, -10.416], [4.617, 6.268, -9.937], [3.035, 3.53, -9.939], [6.198, 3.53, -9.937], [10.734, 6.238, -9.727], [4.615, 0.85, -9.727], [7.727, 6.239, -9.728], [1.509, 0.907, -9.618], [9.23, 3.519, -9.618], [7.72, 0.906, -9.619], [4.615, 6.236, -7.954], [3.062, 3.545, -7.955], [6.169, 3.545, -7.954], [10.746, 6.23, -7.869], [4.615, 0.863, -7.869], [7.714, 6.231, -7.869], [9.23, 3.544, -7.786], [7.699, 0.893, -7.786], [1.531, 0.894, -7.786], [3.083, 5.326, -7.316], [4.615, 2.672, -7.316], [6.147, 5.326, -7.316], [9.23, 5.333, -7.217], [7.694, 7.992, -7.217], [10.764, 7.992, -7.216], [1.556, 2.675, -7.213], [4.615, 7.974, -7.213], [7.674, 2.675, -7.213], [-0.0, -0.013, -5.334], [1.55, 2.672, -5.334], [3.083, 5.326, -5.382], [3.08, -0.002, -5.337], [4.615, 2.672, -5.382], [6.147, 5.326, -5.382], [6.149, -0.002, -5.337], [7.68, 2.672, -5.334], [9.23, 5.334, -5.337], [7.692, 0.888, -4.714], [9.23, 3.553, -4.714], [10.776, 6.213, -4.721], [1.538, 0.889, -4.714], [3.085, 3.558, -4.727], [4.615, 6.208, -4.727], [4.615, 0.897, -4.721], [6.145, 3.558, -4.727], [7.684, 6.213, -4.721], [7.692, 0.888, -2.831], [9.23, 3.553, -2.831], [10.768, 6.217, -2.831], [1.538, 0.888, -2.831], [3.077, 3.553, -2.831], [4.615, 6.217, -2.831], [4.615, 0.888, -2.831], [6.153, 3.553, -2.831], [7.692, 6.217, -2.831], [6.153, 1.776, -2.204], [7.692, 4.441, -2.204], [9.23, 7.105, -2.204], [9.23, 1.776, -2.204], [10.768, 4.441, -2.204], [12.307, 7.105, -2.204], [3.077, 1.776, -2.204], [4.615, 4.441, -2.204], [6.153, 7.105, -2.204], [6.153, 1.776, -0.317], [7.692, 4.441, -0.317], [9.23, 7.105, -0.317], [9.23, 1.776, -0.317], [10.768, 4.441, -0.317], [12.307, 7.105, -0.317], [3.077, 1.776, -0.317], [4.615, 4.441, -0.317], [6.153, 7.105, -0.317], [0.0, 0.0, 0.307], [1.538, 2.664, 0.307], [3.077, 5.329, 0.307], [3.077, 0.0, 0.307], [4.615, 2.664, 0.307], [6.153, 5.329, 0.307], [6.153, 0.0, 0.307], [7.692, 2.664, 0.307], [9.23, 5.329, 0.307], [0.0, 0.0, 2.2], [1.538, 2.664, 2.2], [3.077, 5.329, 2.2], [3.077, 0.0, 2.2], [4.615, 2.664, 2.2], [6.153, 5.329, 2.2], [6.153, 0.0, 2.2], [7.692, 2.664, 2.2], [9.23, 5.329, 2.2], [6.153, 1.776, 2.831], [7.692, 4.441, 2.831], [9.23, 7.105, 2.831], [9.23, 1.776, 2.831], [10.768, 4.441, 2.831], [12.307, 7.105, 2.831], [3.077, 1.776, 2.831], [4.615, 4.441, 2.831], [6.153, 7.105, 2.831], [6.151, 1.77, 4.73], [7.676, 4.45, 4.714], [9.228, 7.104, 4.751], [9.223, 1.773, 4.706], [10.769, 4.459, 4.715], [12.3, 7.107, 4.73], [3.092, 1.768, 4.715], [4.608, 4.437, 4.711], [6.153, 7.088, 4.714], [7.685, 0.885, 5.363], [9.223, 3.566, 5.279], [10.769, 6.233, 5.394], [1.547, 0.876, 5.279], [3.069, 3.549, 5.325], [4.608, 6.205, 5.344], [4.629, 0.882, 5.396], [6.139, 3.554, 5.344], [7.68, 6.21, 5.395], [1.552, 0.863, 7.125], [9.214, 3.578, 7.126], [3.046, 3.536, 7.199], [4.595, 6.194, 7.232], [6.121, 3.549, 7.232], [7.692, 0.888, 7.271], [7.679, 6.21, 7.328], [10.769, 6.245, 7.328], [4.642, 0.876, 7.331], [10.71, 2.631, 7.705], [7.697, 2.693, 7.772], [4.644, 7.987, 7.773], [12.282, 5.296, 7.866], [4.572, 2.662, 7.868], [3.072, 0.022, 7.881], [9.246, 5.314, 7.884], [6.11, 5.306, 7.933], [6.203, 0.026, 8.063], [10.332, 2.415, 9.501], [8.012, 2.971, 9.584], [0.43, 0.131, 9.586], [3.227, 5.053, 9.738], [4.445, 2.945, 9.74], [2.841, 0.119, 9.789], [5.632, 5.038, 9.793], [9.222, 5.059, 9.796], [6.299, 0.054, 10.145], [2.361, 3.163, 11.131], [4.175, 6.764, 11.151], [6.403, 2.942, 11.159], [8.956, 6.953, 11.189], [8.771, 1.529, 11.822], [4.304, 1.554, 11.906], [11.174, 5.628, 11.91], [6.71, 5.66, 12.014], [1.978, 0.304, 12.756], [8.931, 4.244, 12.757], [6.616, 0.281, 12.747], [4.37, 4.316, 12.862], [1.985, 2.934, 13.561], [6.611, 2.972, 13.636], [4.329, 6.925, 13.631], [8.939, 6.951, 13.68], [8.905, 1.603, 14.381], [11.228, 5.635, 14.43], [4.328, 1.599, 14.429], [6.654, 5.633, 14.469], [4.322, 4.288, 15.24], [2.008, 0.288, 15.228], [8.933, 4.281, 15.23], [6.649, 0.3, 15.256], [6.648, 2.974, 16.146], [8.933, 6.949, 16.162], [2.015, 2.954, 16.059], [4.349, 6.958, 16.144], [11.251, 5.678, 16.93], [8.916, 1.61, 16.922], [6.65, 5.631, 17.035], [4.376, 1.598, 16.929], [4.365, 4.312, 17.844], [2.032, 0.274, 17.83], [8.931, 4.31, 17.831], [6.645, 0.299, 17.828], [8.975, 6.973, 18.714], [6.652, 2.948, 18.694], [4.327, 6.974, 18.694], [2.035, 2.967, 18.452]]}}], "notes_on_the_results": {"notes": ["the search could add or remove atoms at the chemical potentials given, as if from a reservoir, and the interface energy includes what that gained; had the two crystals been their only source, with pure elements left over, the same cells would give 2.61 J/m², or less if those elements reacted in turn"]}, "run_times": ["structure search with the learned potential PET-MAD, 2 runs (165 to 208 atoms): 608 to 741 s each on 16 vCPUs (AMD EPYC).", "r²SCAN relaxation in our DFT code (208 atoms): 515 s on 16 vCPUs (Intel Xeon).", "r²SCAN single point in our DFT code (208 atoms): 1,038 s on 16 vCPUs (Intel Xeon)."]}